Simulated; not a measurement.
{"series": "Core levels after adsorption of the monoaminosilanes on amorphous InGaZnO₄ with 6.9 OH per nm²", "what_changes": "the amino group", "about": "These values are gathered from the members' own records, and the series may have further members that aren't given here. A pair of members is compared in the methods that have both. The methods disagree on it if two put it in opposite orders, each by more than any stated margin, and it's otherwise too close to tell if one is within that margin. Signs are counted likewise. A percentage is null where the mean size is within the margin. Agreement between methods doesn't show that they're right.", "quantities": [{"quantity": "Si 2p3/2 binding energy from the clean face's vacuum level, in eV", "methods_and_checks": ["Plane-wave PAW DFT in VASP 6.6.1, as the difference of total energies with and without a core hole, corrected on a surface for the hole's periodic images. Each functional takes the same structure, which r²SCAN+rVV10 in our DFT code relaxed, mostly from a learned potential's proposal. Each element's binding energies are tied to one measured line, so the functionals' agreement on their size shows little, and it's their changes between members that test them. The runs have a frozen core, and on our test molecules r²SCAN's 2p shifts of Al, Si, P and S were on average 6 to 7% larger than all-electron PySCF's, by up to 0.6 eV, and some metals' were off by as large a share or more. A small shift whose initial- and final-state parts nearly cancel can be off by a larger one. A member with unlike atoms of an element gives the sort that its note names. Unless the quantity names an element, that atom can be of another element from one member to the next, as the one that binds comes first. Outside metals each face has its own zero, its vacuum level, so a change of binding energy between faces includes that of their potentials, and spectra wouldn't show it as it stands. Members can differ in their site and coverage, and their own records have the known errors."], "members": [{"member": "SiH3(NMe2)", "note": "2p3/2 of Si in SiH3(NMe2), bonded to 3 H and N, and to O of the surface; its own record has a doubt; its sort is unchecked against measurements", "r²SCAN": 105.82, "HSE06": 105.9, "PBEsol": 105.66}, {"member": "SiH3(NiPr2)", "note": "2p3/2 of Si in SiH3(NiPr2) (which has no bond to the surface), bonded to 3 H and N; its sort is unchecked against measurements", "r²SCAN": 105.71, "HSE06": 105.77, "PBEsol": 105.59}, {"member": "SiH3(NSi2H6)", "note": "2p3/2 of Si in SiH3(NSi2H6), bonded to 3 H and N, and to O of the surface; its sort is unchecked against measurements", "r²SCAN": 105.77, "HSE06": 105.85, "PBEsol": 105.59}], "agreement": {"margin": 0.1, "all methods": {"on_each_member's_sign": {"agree": 3, "disagree": 0}, "on_each_pair's_order": {"agree": 0, "disagree": 0, "too_close_to_tell": 3}}, "HSE06 against r²SCAN": {"on_each_member's_sign": {"agree": 3, "disagree": 0}, "on_each_pair's_order": {"agree": 1, "disagree": 0, "too_close_to_tell": 2}, "mean_difference": 0.0733, "mean_absolute_difference_as_percent_of_the_mean_size": 0.1, "mean_absolute_difference_in_changes_between_members_as_percent_of_their_mean_size": null}, "PBEsol against r²SCAN": {"on_each_member's_sign": {"agree": 3, "disagree": 0}, "on_each_pair's_order": {"agree": 0, "disagree": 0, "too_close_to_tell": 3}, "mean_difference": -0.153, "mean_absolute_difference_as_percent_of_the_mean_size": 0.1, "mean_absolute_difference_in_changes_between_members_as_percent_of_their_mean_size": null}}}, {"quantity": "shift of the named atom's line from the free molecule's, in eV", "methods_and_checks": ["Plane-wave PAW DFT in VASP 6.6.1, as the difference of total energies with and without a core hole, corrected on a surface for the hole's periodic images. Each functional takes the same structure, which r²SCAN+rVV10 in our DFT code relaxed, mostly from a learned potential's proposal. Each element's binding energies are tied to one measured line, so the functionals' agreement on their size shows little, and it's their changes between members that test them. The runs have a frozen core, and on our test molecules r²SCAN's 2p shifts of Al, Si, P and S were on average 6 to 7% larger than all-electron PySCF's, by up to 0.6 eV, and some metals' were off by as large a share or more. A small shift whose initial- and final-state parts nearly cancel can be off by a larger one. A member with unlike atoms of an element gives the sort that its note names. Unless the quantity names an element, that atom can be of another element from one member to the next, as the one that binds comes first. Outside metals each face has its own zero, its vacuum level, so a change of binding energy between faces includes that of their potentials, and spectra wouldn't show it as it stands. Members can differ in their site and coverage, and their own records have the known errors."], "members": [{"member": "SiH3(NMe2)", "note": "2p3/2 of Si in SiH3(NMe2), bonded to 3 H and N, and to O of the surface; counted from free SiH3(NMe2)'s Si bonded to 3 H and N; its own record has a doubt; its sort is unchecked against measurements", "r²SCAN": -0.89, "HSE06": -0.83, "PBEsol": -1.02}, {"member": "SiH3(NiPr2)", "note": "2p3/2 of Si in SiH3(NiPr2) (which has no bond to the surface), bonded to 3 H and N; counted from free SiH3(NiPr2)'s Si bonded to 3 H and N; its sort is unchecked against measurements", "r²SCAN": -0.71, "HSE06": -0.67, "PBEsol": -0.79}, {"member": "SiH3(NSi2H6)", "note": "2p3/2 of Si in SiH3(NSi2H6), bonded to 3 H and N, and to O of the surface; counted from free SiH3(NSi2H6)'s Si bonded to 3 H and N; its sort is unchecked against measurements", "r²SCAN": -1.38, "HSE06": -1.3, "PBEsol": -1.51}], "agreement": {"margin": 0.1, "all methods": {"on_each_member's_sign": {"agree": 3, "disagree": 0}, "on_each_pair's_order": {"agree": 3, "disagree": 0}}, "HSE06 against r²SCAN": {"on_each_member's_sign": {"agree": 3, "disagree": 0}, "on_each_pair's_order": {"agree": 3, "disagree": 0}, "mean_difference": 0.06, "mean_absolute_difference_as_percent_of_the_mean_size": 6.0, "mean_absolute_difference_in_changes_between_members_as_percent_of_their_mean_size": 6.0}, "PBEsol against r²SCAN": {"on_each_member's_sign": {"agree": 3, "disagree": 0}, "on_each_pair's_order": {"agree": 3, "disagree": 0}, "mean_difference": -0.113, "mean_absolute_difference_as_percent_of_the_mean_size": 11.4, "mean_absolute_difference_in_changes_between_members_as_percent_of_their_mean_size": 7.5}}}, {"quantity": "N 1s binding energy from the clean face's vacuum level, in eV", "methods_and_checks": ["Plane-wave PAW DFT in VASP 6.6.1, as the difference of total energies with and without a core hole, corrected on a surface for the hole's periodic images. Each functional takes the same structure, which r²SCAN+rVV10 in our DFT code relaxed, mostly from a learned potential's proposal. Each element's binding energies are tied to one measured line, so the functionals' agreement on their size shows little, and it's their changes between members that test them. The runs have a frozen core, and on our test molecules r²SCAN's 2p shifts of Al, Si, P and S were on average 6 to 7% larger than all-electron PySCF's, by up to 0.6 eV, and some metals' were off by as large a share or more. A small shift whose initial- and final-state parts nearly cancel can be off by a larger one. A member with unlike atoms of an element gives the sort that its note names. Unless the quantity names an element, that atom can be of another element from one member to the next, as the one that binds comes first. Outside metals each face has its own zero, its vacuum level, so a change of binding energy between faces includes that of their potentials, and spectra wouldn't show it as it stands. Members can differ in their site and coverage, and their own records have the known errors."], "members": [{"member": "SiH3(NMe2)", "note": "1s of N in SiH3(NMe2), bonded to 2 C and Si, and to Ga of the surface; its own record has a doubt; its sort is unchecked against measurements", "r²SCAN": 403.62, "HSE06": 403.72, "PBEsol": 403.74}, {"member": "SiH3(NiPr2)", "note": "1s of N in SiH3(NiPr2) (which has no bond to the surface), bonded to 2 C and Si; its sort is unchecked against measurements", "r²SCAN": 403.34, "HSE06": 403.42, "PBEsol": 403.45}, {"member": "SiH3(NSi2H6)", "note": "1s of N in SiH3(NSi2H6), bonded to 3 Si; its sort is unchecked against measurements", "r²SCAN": 402.2, "HSE06": 402.27, "PBEsol": 402.28}], "agreement": {"margin": 0.1, "all methods": {"on_each_member's_sign": {"agree": 3, "disagree": 0}, "on_each_pair's_order": {"agree": 3, "disagree": 0}}, "HSE06 against r²SCAN": {"on_each_member's_sign": {"agree": 3, "disagree": 0}, "on_each_pair's_order": {"agree": 3, "disagree": 0}, "mean_difference": 0.0833, "mean_absolute_difference_as_percent_of_the_mean_size": 0.0, "mean_absolute_difference_in_changes_between_members_as_percent_of_their_mean_size": 2.1}, "PBEsol against r²SCAN": {"on_each_member's_sign": {"agree": 3, "disagree": 0}, "on_each_pair's_order": {"agree": 3, "disagree": 0}, "mean_difference": 0.103, "mean_absolute_difference_as_percent_of_the_mean_size": 0.0, "mean_absolute_difference_in_changes_between_members_as_percent_of_their_mean_size": 2.8}}}, {"quantity": "C 1s binding energy from the clean face's vacuum level, in eV", "methods_and_checks": ["Plane-wave PAW DFT in VASP 6.6.1, as the difference of total energies with and without a core hole, corrected on a surface for the hole's periodic images. Each functional takes the same structure, which r²SCAN+rVV10 in our DFT code relaxed, mostly from a learned potential's proposal. Each element's binding energies are tied to one measured line, so the functionals' agreement on their size shows little, and it's their changes between members that test them. The runs have a frozen core, and on our test molecules r²SCAN's 2p shifts of Al, Si, P and S were on average 6 to 7% larger than all-electron PySCF's, by up to 0.6 eV, and some metals' were off by as large a share or more. A small shift whose initial- and final-state parts nearly cancel can be off by a larger one. A member with unlike atoms of an element gives the sort that its note names. Unless the quantity names an element, that atom can be of another element from one member to the next, as the one that binds comes first. Outside metals each face has its own zero, its vacuum level, so a change of binding energy between faces includes that of their potentials, and spectra wouldn't show it as it stands. Members can differ in their site and coverage, and their own records have the known errors."], "members": [{"member": "SiH3(NMe2)", "note": "1s of C in SiH3(NMe2), bonded to 3 H and N; its own record has a doubt; its sort is unchecked against measurements", "r²SCAN": 290.51, "HSE06": 290.56, "PBEsol": 290.43}, {"member": "SiH3(NiPr2)", "note": "1s of C in SiH3(NiPr2) (which has no bond to the surface), bonded to H, N and 2 C; its sort is unchecked against measurements", "r²SCAN": 290.64, "HSE06": 290.73, "PBEsol": 290.61}], "agreement": {"margin": 0.1, "all methods": {"on_each_member's_sign": {"agree": 2, "disagree": 0}, "on_each_pair's_order": {"agree": 1, "disagree": 0}}, "HSE06 against r²SCAN": {"on_each_member's_sign": {"agree": 2, "disagree": 0}, "on_each_pair's_order": {"agree": 1, "disagree": 0}, "mean_difference": 0.07, "mean_absolute_difference_as_percent_of_the_mean_size": 0.0, "mean_absolute_difference_in_changes_between_members_as_percent_of_their_mean_size": 30.8}, "PBEsol against r²SCAN": {"on_each_member's_sign": {"agree": 2, "disagree": 0}, "on_each_pair's_order": {"agree": 1, "disagree": 0}, "mean_difference": -0.055, "mean_absolute_difference_as_percent_of_the_mean_size": 0.0, "mean_absolute_difference_in_changes_between_members_as_percent_of_their_mean_size": 38.5}}}, {"quantity": "shift from the substrate's own line, of a surface atom that the species has changed, in eV", "methods_and_checks": ["Plane-wave PAW DFT in VASP 6.6.1, as the difference of total energies with and without a core hole, corrected on a surface for the hole's periodic images. Each functional takes the same structure, which r²SCAN+rVV10 in our DFT code relaxed, mostly from a learned potential's proposal. Each element's binding energies are tied to one measured line, so the functionals' agreement on their size shows little, and it's their changes between members that test them. The runs have a frozen core, and on our test molecules r²SCAN's 2p shifts of Al, Si, P and S were on average 6 to 7% larger than all-electron PySCF's, by up to 0.6 eV, and some metals' were off by as large a share or more. A small shift whose initial- and final-state parts nearly cancel can be off by a larger one. A member with unlike atoms of an element gives the sort that its note names. Unless the quantity names an element, that atom can be of another element from one member to the next, as the one that binds comes first. Outside metals each face has its own zero, its vacuum level, so a change of binding energy between faces includes that of their potentials, and spectra wouldn't show it as it stands. Members can differ in their site and coverage, and their own records have the known errors."], "members": [{"member": "SiH3(NMe2)", "note": "1s of surface O bonded to H and Ga, and to Si of the species; its own record has a doubt; its sort is unchecked against measurements", "r²SCAN": 2.71, "HSE06": 2.7, "PBEsol": 2.5}, {"member": "SiH3(NSi2H6)", "note": "1s of surface O bonded to H and Ga, and to Si of the species; its sort is unchecked against measurements", "r²SCAN": 2.36, "HSE06": 2.39, "PBEsol": 2.23}], "agreement": {"margin": 0.1, "all methods": {"on_each_member's_sign": {"agree": 2, "disagree": 0}, "on_each_pair's_order": {"agree": 1, "disagree": 0}}, "HSE06 against r²SCAN": {"on_each_member's_sign": {"agree": 2, "disagree": 0}, "on_each_pair's_order": {"agree": 1, "disagree": 0}, "mean_difference": 0.01, "mean_absolute_difference_as_percent_of_the_mean_size": 0.8, "mean_absolute_difference_in_changes_between_members_as_percent_of_their_mean_size": 11.4}, "PBEsol against r²SCAN": {"on_each_member's_sign": {"agree": 2, "disagree": 0}, "on_each_pair's_order": {"agree": 1, "disagree": 0}, "mean_difference": -0.17, "mean_absolute_difference_as_percent_of_the_mean_size": 6.7, "mean_absolute_difference_in_changes_between_members_as_percent_of_their_mean_size": 22.9}}}]}